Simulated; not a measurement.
{"formula": "MgFeCr4O8", "space_group": "Cm", "property": "a calculation that gave no result", "of": {"calculation": "magnetocrystalline anisotropy", "settings": {"functional": "r2SCAN", "self-consistent": false}}, "method": {"name": "magnetocrystalline anisotropy, for the crystal as relaxed in r²SCAN+U (U = 2.5 eV on Fe and 1 eV on Cr)", "program": "dft"}, "notes": ["The remaining notes are on the crystal's structure and ground state.", "In our tests on oxides, the gap in r²SCAN with a U missed measured ones by 0.5 eV on average, and was about as often too wide as too narrow.", "r²SCAN+U can choose the wrong magnetic order, or give one to a crystal that really has none.", "With a U, an order of the d orbitals can distort a crystal far more than it really does."], "caution": "The crystal's structure or ground state is in some doubt; see the notes after the results.", "structure": {"cell": {"a": 10.237, "b": 5.92, "c": 5.873, "beta": 124.46}, "sites": [["Mg", "2a", 0, 0, 0], ["Fe", "2a", 0.2491, 0, 0.7506], ["Cr", "2a", 0.6253, 0, 0.3752], ["Cr", "2a", 0.6247, 0, 0.8755], ["Cr", "4b", 0.3741, 0.2502, 0.3749], ["O", "2a", 0.3888, 0, 0.1626], ["O", "2a", 0.3892, 0, 0.616], ["O", "2a", 0.8613, 0, 0.1341], ["O", "2a", 0.8624, 0, 0.5922], ["O", "4b", 0.1098, 0.2729, 0.611], ["O", "4b", 0.137, 0.2706, 0.1373]], "relaxed_in": "r²SCAN+U (U = 2.5 eV on Fe and 1 eV on Cr)", "starting_structure": "a calculated one from the Materials Project"}, "ground_state": {"method": "r²SCAN+U", "program": "dft", "energy_above_hull_meV_per_atom": 2, "magnetic_order": "ferrimagnetic", "kind_of_order_is_decided_in_this_method": false}, "notes_on_the_results": {"notes": ["The anisotropy is not settled, since the spins' response to spin–orbit coupling comes out unstable. An unstable response may be the method's fault, or the calculated collinear order may be no minimum.", "The remaining notes are on the crystal's structure and ground state.", "The crystal's structure is within 0.1 Å of space group F-43m.", "The crystal's relaxation began in space group F-43m with 14 atoms in the primitive cell, and didn't keep that symmetry.", "The magnetic order is undecided, since the lowest states are too close to rank with confidence.", "The gap depends on the order: in r²SCAN+U and on the same k-points, another state, with opposed spins and no net moment, has a gap that is 0.25 eV wider.", "The magnetic order is in doubt, since the runs that ranked the orders may have filled the orbitals differently."]}, "run_times": {"this_calculation": ["r²SCAN single point with force-theorem magnetic anisotropy, stopped by an error, 3 runs (14 atoms, 4×4×4 k-mesh, spin-polarised): 33 to 62 s each on 16 vCPUs (AMD EPYC), summing to 2.2 min."]}}